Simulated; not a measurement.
{"formula": "Pd3Bi2As2", "space_group": "P2_1/c", "property": "Bader charges", "method": {"name": "r²SCAN, with Bader's analysis of the density", "program": "our DFT code", "known_error": "In our tests on over 100 crystals, our DFT code's and VASP's mean charges of an element differed by 0.01 e in the median, and by about 0.3 e at most, in perchlorates, where our DFT code's match a calculation with all the electrons."}, "notes": ["Sites are numbered by element in the order of the structure's list, and are given only where an element's atoms differ by 0.05 e or more.", "A Bader charge is not an oxidation state: in a salt it's usually smaller, and in an alloy it also counts how the atoms share the space.", "Our own script averages the atoms' charges, and gives any maximum of the density on a bond between two like atoms of a non-metal or metalloid to those atoms.", "Electrons between the atoms, as in an electride, count as an atom's unless the density has a maximum there.", "The values leave out spin–orbit coupling."], "structure": {"cell": {"a": 6.639, "b": 7.109, "c": 6.877, "beta": 111.69}, "sites": [["Pd", "2a", 0, 0, 0], ["Pd", "4e", 0.3148, 0.0288, 0.7959], ["Bi", "4e", 0.1487, 0.6517, 0.903], ["As", "4e", 0.3547, 0.1591, 0.1523]], "relaxed_in": "r²SCAN", "starting_structure": "a calculated one from the Alexandria database"}, "values": {"mean_charges_e": {"Pd": -0.3, "Bi": 0.48, "As": -0.03}, "charges_of_unlike_sites_e": {"Pd1": -0.38, "Pd2": -0.26}, "mean_basin_volumes_Å3": {"Pd": 18.6, "Bi": 26.2, "As": 21.4}}, "ground_state": {"method": "r²SCAN", "program": "our DFT code", "energy_above_hull_meV_per_atom": 91, "magnetic_order": "none"}, "run_times": {"this_property": ["Our DFT code, r²SCAN single point with Bader charges (14 atoms, 300 k-points): 39 s on 16 vCPUs (Intel Xeon)."]}}